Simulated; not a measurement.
{"formula": "Na2TaVSe4", "space_group": "P-6m2", "property": "altermagnetism and spin splitting", "method": {"name": "r²SCAN", "program": "dft", "known_error": "Its classing of a given order agreed with a second analysis for all 137 antiferromagnets in our tests, so it is as sure as the calculated order and structure."}, "notes": ["The values leave out spin–orbit coupling.", "The remaining notes are on the crystal's structure and ground state.", "r²SCAN can give a metal moments that are too large, or that the real one lacks, and can choose the wrong order."], "caution": "The crystal's structure or ground state is in some doubt; see the notes after the results.", "structure": {"cell": {"a": 3.563, "c": 14.701}, "sites": [["Na", "2g", 0, 0, 0.2537], ["Ta", "1a", 0, 0, 0], ["V", "1b", 0, 0, 0.5], ["Se", "2h", "1/3", "2/3", 0.111], ["Se", "2i", "2/3", "1/3", 0.3945]], "relaxed_in": "r²SCAN", "starting_structure": "a calculated one from the Open Quantum Materials Database"}, "values": {"is_altermagnet": false, "largest_spin_moment_within_a_sphere_μB": 1.7}, "ground_state": {"method": "r²SCAN", "program": "dft", "energy_above_hull_meV_per_atom": 49, "magnetic_order": "antiferromagnetic"}, "notes_on_the_results": {"notes": ["In the calculated order, spins are opposed in 2/3 of the V–V pairs at 3.56 Å. The real crystal's pattern can be another.", "It isn't an altermagnet, since a translation takes one spin's atoms to the other's, which makes the two spins' bands the same at every k-point. None of the orders that were searched is one.", "The remaining notes are on the crystal's structure and ground state.", "In its magnetic order, a distortion shifts atoms by up to 0.02 Å, which is averaged out in the structure that is given.", "The ground state's bands, in r²SCAN, touch or overlap only slightly, and that functional can close a real gap.", "Spin–orbit coupling takes the ground state's density of states at the Fermi level from 0.17 to 0.12 per eV per atom."]}}